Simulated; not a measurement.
{"formula": "BeSeO3·H2O", "space_group": "P2_12_12_1", "property": "point defect", "of": {"defect": "O vacancy", "site": ["O", "4a", 0.2336, 0.4152, 0.142]}, "method": {"name": "DD-RSH-CAM supercell at one k-point, with the atoms held where r²SCAN left them after a search in PBEsol, and corrected for its size", "program": "VASP 6.6.1, with our DFT code for the band gap and the permittivities, and pydefect 0.10.1 for the correction", "known_error": "Seven anion vacancies' levels were 0.2 eV from measured ones on average."}, "notes": ["Only the nearest neighbours are listed, so longer bonds may be left out.", "In our tests on nine oxides of Zn, Cd or main-group metals, DD-RSH-CAM's gap was always wider than the measured one, by 0.7 eV on average. So this gap may be too wide, and levels may lie nearer one edge or both than is given.", "The remaining notes are on the crystal's structure and ground state.", "The gap in r²SCAN is typically 20 to 30% too narrow, by our tests."], "caution": "Some of these results are doubtful; see the notes after them.", "structure": {"cell": {"a": 5.593, "b": 7.524, "c": 7.819}, "sites": [["Be", "4a", 0.114, 0.2383, 0.2323], ["H", "4a", 0.1325, 0.5918, 0.5588], ["H", "4a", 0.2269, 0.5381, 0.1845], ["Se", "4a", 0.2077, 0.0842, 0.5764], ["O", "4a", 0.091, 0.0874, 0.0836], ["O", "4a", 0.1614, 0.767, 0.2117], ["O", "4a", 0.21, 0.8302, 0.8841], ["O", "4a", 0.2336, 0.4152, 0.142]], "relaxed_in": "r²SCAN", "starting_structure": "a calculated one from the Materials Project"}, "values": {"host_band_gap_eV": 8.9, "stable_charges": [2, 0], "further_charges_may_be_stable": true, "transition_levels": [{"charges": "+2/0", "above_valence_band_eV": 4.01, "below_conduction_band_eV": 4.89}]}, "ground_state": {"method": "r²SCAN", "program": "our DFT code", "energy_above_hull_meV_per_atom": 0, "magnetic_order": "none"}, "notes_on_the_results": {"notes": ["Charges from +2 to 0 were calculated, in a supercell of 128 atoms whose images lie 11.2 Å apart. There, at one mean-value k-point, away from Γ, VASP relaxed ten defect structures with PBEsol, and then, with r²SCAN, the best at each charge that the defect held. A relaxation stops, often at its first step in the second functional, once it is predicted to gain under 4 meV more in the first or 8 meV in the second, and that gain is counted. One that runs out of steps may have up to 50 meV left. The size correction (after Kumagai and Oba) uses a static permittivity of 4.4 to 6.1 by axis. Of three sites it is on the one that is lowest at a charge of +2, by 0.29 and 0.39 eV in PBEsol. Its other charges were started only there, and on another site its levels may differ. Of the four sites that O has, only three were calculated.", "VASP then ran DD-RSH-CAM on three of the defect's structures and on the perfect cell, with the atoms held. Those are the states that were stable in r²SCAN or might become so, and the hybrid hasn't tested any other charge. The valence-band top is the perfect cell's highest level, moved by r²SCAN's step from its k-point to the true top, and the gap of 8.9 eV is DD-RSH-CAM's by our DFT code. DD-RSH-CAM's share of exact exchange falls from 100% at short range to 36% at long range, which is the inverse of the crystal's electronic permittivity, and is half way between at 0.4 Å.", "As the Fermi level rises through the gap, the defect's charge goes from +2 to 0. (+2/0) lies 4.01 eV above the valence-band top and 4.89 eV below the conduction-band bottom. It takes more than one electron at once (negative U), and there the charge +1 lies 0.58 eV higher. No negative state was found to be stable in the gap.", "Counting from the valence-band top, the study from r²SCAN's energies, in HSE06's gap of 6.6 eV, has (+2/0) at 2.58 eV. That puts (+2/0) 4.00 eV below HSE06's conduction-band bottom.", "At a charge of +2, one H atom nearby moves 1.9 Å away from the site, and then has 1 O at 1.00 Å, while one other H atom moves 1.4 Å away from the site. At a charge of 0, its 2 nearest H (at first 0.99 Å away) move about 0.6 Å inwards.", "At a charge of +2, DD-RSH-CAM leaves a force of 1.5 eV/Å, net of any in the perfect cell, on an atom, so that state might gain up to some tenths of an eV by relaxing.", "No run was made at a negative charge, since the search stops where PBEsol shows no level of the defect's own for more electrons, so such a state isn't ruled out."]}, "run_times": {"this_property": ["Our DFT code, r²SCAN DFPT permittivity and Born charges with their ground state (32 atoms, 36 k-points, further k-points of its own for the field's response): 14 s on 16 vCPUs (AMD EPYC).", "Our DFT code, RPA@r²SCAN dielectric matrix at one q-point with its ground state (32 atoms, 2 k-points, 1,372 empty bands, 150 eV screening cutoff): 76 s on 16 vCPUs (Intel Xeon).", "Our DFT code, DD-RSH-CAM single point (32 atoms, 16 k-points): 51 s on 16 vCPUs (AMD EPYC).", "Our DFT code, DD-RSH-CAM's screened stand-in single point with band energies (32 atoms, 16 k-points, bands at 1 k-point): 99 s on 16 vCPUs (Intel Xeon).", "Our DFT code, r²SCAN single point (32 atoms, 36 k-points): 30 s on 4 vCPUs (Intel Xeon).", "Our DFT code, HSE06 single point with band energies (32 atoms, 16 k-points, bands at 1 k-point): 62 s on 16 vCPUs (AMD EPYC).", "Our DFT code, r²SCAN single point with band energies (32 atoms, 54 k-points, bands at 4 k-points): 25 s on 4 vCPUs (AMD EPYC).", "Our DFT code, r²SCAN DFPT Γ-point phonons, permittivity and Born charges with their ground state (32 atoms, 36 k-points, further k-points of its own for the field's response): 80 s on 16 vCPUs (AMD EPYC).", "pydefect, finite-size charge corrections, 10 runs: 2 to 3 s each on 4 vCPUs, summing to 22 s.", "Its runs, timed or not, include those on the perfect crystal, and the semilocal search for the defect's structures."]}}